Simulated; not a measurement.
{"formula": "CaPdAuGa2", "space_group": "P4/nmm", "property": "Bader charges", "method": {"name": "r²SCAN, with Bader's analysis of the density", "program": "our DFT code", "known_error": "In our tests on over 100 crystals, our DFT code's and VASP's mean charges of an element differed by 0.01 e in the median, and by about 0.3 e at most, in perchlorates, where our DFT code's match a calculation with all the electrons."}, "notes": ["Sites are numbered by element in the order of the structure's list, and are given only where an element's atoms differ by 0.05 e or more.", "A Bader charge is not an oxidation state: in a salt it's usually smaller, and in an alloy it also counts how the atoms share the space.", "Our own script averages the atoms' charges, and gives any maximum of the density on a bond between two like atoms of a non-metal or metalloid to those atoms.", "Electrons between the atoms, as in an electride, count as an atom's unless the density has a maximum there.", "The values leave out spin–orbit coupling."], "structure": {"origin_choice": 2, "cell": {"a": 4.175, "c": 11.08}, "sites": [["Ca", "2c", 0.25, 0.25, 0.2499], ["Pd", "2a", 0.75, 0.25, 0], ["Au", "2c", 0.25, 0.25, 0.6449], ["Ga", "2b", 0.75, 0.25, 0.5], ["Ga", "2c", 0.25, 0.25, 0.8739]], "relaxed_in": "r²SCAN", "starting_structure": "a calculated one from the Open Quantum Materials Database"}, "values": {"mean_charges_e": {"Ca": 1.45, "Pd": -0.69, "Au": -1.35, "Ga": 0.29}, "charges_of_unlike_sites_e": {"Ga1": 0.34, "Ga2": 0.24}, "mean_basin_volumes_Å3": {"Ca": 14.0, "Pd": 21.6, "Au": 27.9, "Ga": 16.5}}, "ground_state": {"method": "r²SCAN", "program": "our DFT code", "energy_above_hull_meV_per_atom": 22, "magnetic_order": "none"}, "run_times": {"this_property": ["Our DFT code, r²SCAN single point with Bader charges (10 atoms, 432 k-points): 30 s on 4 vCPUs (AMD EPYC)."]}}